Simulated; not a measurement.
{"formula": "ScHf3Sn2C2", "space_group": "P3m1", "property": "Mössbauer parameters", "of": {"nucleus": "119Sn"}, "method": {"name": "r²SCAN", "program": "dft", "known_error": "In our tests its isomer shifts missed 27 measured ones by 0.12 mm/s on average, and its splittings were typically a quarter off, and too large for tin(II)."}, "notes": ["The parameters are for atoms at rest. Velocities are for the γ ray of 23.87 keV. The splitting has the sign of eQVzz, for the excited level's tabulated quadrupole moment Q of −132 mb (Stone, IAEA, INDC(NDS)-0833, 2021). A site's number counts its element's sites in the structure's order.", "The isomer shift is against CaSnO₃ or SnO₂, from the density at the nucleus by a straight line that is fitted to the measured shifts of 27 sites. How well it ranks similar crystals hasn't been tested.", "Spin–orbit coupling is left out, which can move the gradients at and beside Hf and Sn. In our tests it moved some heavy elements' by next to nothing, and Bi's in Bi₂Se₃ by over half."], "values": {"sites": {"Sn1": {"isomer_shift_mm_per_s": 2.02, "quadrupole_splitting_mm_per_s": 2.45, "Vzz_1e21_V_per_m2": -29.6, "asymmetry": 0, "Vzz_axis": "along c"}, "Sn2": {"isomer_shift_mm_per_s": 2.12, "quadrupole_splitting_mm_per_s": 2.67, "Vzz_1e21_V_per_m2": -32.3, "asymmetry": 0, "Vzz_axis": "along c"}}, "mean_isomer_shift_mm_per_s": 2.07}, "structure": {"cell": {"a": 3.343, "c": 14.49}, "sites": [["Sc", "1a", 0, 0, 0], ["Hf", "1a", 0, 0, 0.3346], ["Hf", "1b", "1/3", "2/3", 0.5022], ["Hf", "1b", "1/3", "2/3", 0.8324], ["Sn", "1a", 0, 0, 0.6676], ["Sn", "1b", "1/3", "2/3", 0.1687], ["C", "1c", "2/3", "1/3", 0.4183], ["C", "1c", "2/3", "1/3", 0.9133]], "relaxed_in": "r²SCAN", "starting_structure": "a calculated one from the Open Quantum Materials Database"}, "ground_state": {"method": "r²SCAN", "program": "dft", "energy_above_hull_meV_per_atom": 46, "magnetic_order": "none"}, "notes_on_the_results": {"notes": ["By Löwdin's projections, Sn1's valence shell holds 1.41 s and 2.84 p electrons, of which the p orbital along the axis of Vzz holds 1.21 electrons, and the two across it 0.82 each on average; Sn2's valence shell holds 1.47 s and 2.89 p electrons, of which the p orbital along the axis of Vzz holds 1.26 electrons, and the two across it 0.82 each on average. These counts move charge from anions to cations, so they compare only between sites with like neighbours, and to about 0.03 electron. In our tests such counts followed large changes of a gradient, but not always those of about 10%. In a few test crystals an s electron was worth about +3.6 mm/s of shift, and a p electron −0.4."]}, "run_times": {"this_property": ["r²SCAN single point with electric field gradients, 2 runs (8 atoms): 18 s (1,805 k-points) and 33 s (3,042 k-points) on 16 vCPUs (AMD EPYC).", "r²SCAN single point (8 atoms, 900 k-points): 53 s on 4 vCPUs (AMD EPYC).", "Together these used 17 vCPU-minutes."]}}